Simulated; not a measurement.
{"step": "SiClF* → SiF* + Cl*", "face": "NiSi₂(111)", "about": "Part of a network of reactions for the thermal atomic layer deposition of NiSi2 on itself. The slab was cut from the crystal at rev-vdW-DF2's lattice (a = 5.437 Å), and is 10.9 Å thick, with its lowest 50% of atoms held and Si outermost. In rev-vdW-DF2 it had the lowest surface energy of 18 endings of 9 low-index faces that aren't polar, each in its smallest cell, at chemical potentials midway between those of the film's equilibria with its two neighbouring solids. In rev-vdW-DF2's tests of this slab with Cl, CO and an adatom, a finer k-mesh than the energies' moved an energy of adsorption by up to 0.02 eV (2.5%), a wider cell (where the site was the same) by 0.009 eV (1.1%), and more held layers by 0.01 eV (1.2%), where the percentages are of those energies' mean size.", "method": "Plane-wave PAW DFT in our DFT code. rev-vdW-DF2 made the structures and vibrations, from starts that learned potentials proposed, and r²SCAN+rVV10, optB88-vdW and RPBE are single points on those structures. optB88-vdW is close kin to rev-vdW-DF2, so their agreement shows little, and RPBE has no dispersion, so it binds large fragments too weakly. A star marks what is adsorbed. Each fragment is alone in its cell on a clean face, where a film that grows is crowded and rough. Energies are electronic, with no zero-point energy unless they say so. The slab is Ni36Si72, with its lowest 54 atoms held, in a cell of 1.15 nm² by 27.5 Å, with a dipole correction. Its k-mesh is 2×2 shifted for structures and 3×3 shifted for energies, which are extrapolated from a Gaussian smearing of 0.2 eV. Each energy had a search for lower electronic states. rev-vdW-DF2's also tested for a magnet, and the other methods have spin only where it found one. Wavenumbers are with the slab held still, so by the reduced mass the stretch of a bond to one of its atoms is too low, by up to about half where that atom is much the lighter. Reactants and products are each at their lowest found, and apart, from runs that aren't among those timed here. Atoms count as bonded within 1.22 times the sum of their covalent radii plus 0.1 Å, and hollows of different stacking aren't told apart.", "search": "The learned potential PET-MAD began 18 scans and 40 guesses with the bonds half made, and refined the lowest, which it also tried at 24 other places. Another learned potential climbed from 32 copies of the lowest tops. DFT tried 2 of the lowest paths, and a lower one may exist. Moves between sites and conformers are taken to be faster than the step. One calculator jumped between all these structures, which is the likely cause of any warning on its trajectory's energy.", "known_errors": ["Against 15 barriers of small molecules on Ru, Rh, Ir and NiAl, derived from measurements (three are those of functionals that match molecular beams, one of them RPBE), the mean absolute error was 0.41 eV (46% of the mean size) in rev-vdW-DF2, 0.50 (55%) in r²SCAN+rVV10, 0.35 (39%) in optB88-vdW and 0.16 (18%) in RPBE. On average rev-vdW-DF2 put the 7 from the gas 0.56 eV (77%) too low, the 5 splittings on the surface 0.29 eV (31%) too low and the 3 recombinations 0.28 eV (22%) too high. In rev-vdW-DF2, 29 differences between them of over 0.2 eV (0.87 on average) were 58% off, and 86% had the right sign. So rev-vdW-DF2 missed our pass mark (0.2 eV and 25%, with differences under 50% off and 85% right in sign). RPBE met it. Trends between faces are barely tested. No measured case had a halogen, a precursor or a large ligand, or was on Mo or a silicide.", "A random 162 steps were searched again on PET-MAD alone, about three times as hard and from another seed. In rev-vdW-DF2 its top was over 0.1 eV lower (about 14% of a typical barrier) in 24, and that much higher in 11. Only 10 of the lower ones were converged saddles that lead to the products, and those were at most 0.5 eV lower.", "As a test of the program alone, VASP made r²SCAN+rVV10 single points on the same structures for 1099 steps of smaller fragments without spin. Its barriers differed from our DFT code's by a mean 0.004 eV (0.6% of their mean size), and by at most 0.03."], "outcome": "The top is a saddle that was converged on DFT's forces, with a negative curvature along its mode. DFT relaxations from its two sides gave the structures before and after it. Those could stop at 0.05 eV/Å, so either may be a shelf and no true minimum.", "top_above_the_reactants_eV": {"rev-vdW-DF2": 0.25, "r²SCAN+rVV10": 0.29, "optB88-vdW": 0.29, "RPBE": 0.32, "range": "0.07 eV, 24% of their mean size (0.04 eV without RPBE)"}, "reaction_energy_eV": {"rev-vdW-DF2": -0.1, "r²SCAN+rVV10": -0.13, "optB88-vdW": -0.08, "RPBE": -0.05, "range": "0.08 eV, of values near zero (0.05 eV without RPBE)", "signs": "agree"}, "rates": {"about": "By transition-state theory, at kT/h over the highest in free energy of the top and the two sides, with no tunnelling, diffusion or count of equivalent paths. Where two fragments meet, a constant is per site, and is to be multiplied by both coverages. The adsorbate's atoms vibrate harmonically on a rigid slab, with imaginary modes and those under 50 cm⁻¹ raised to that, which understates the entropy of what is loosely bound.", "°C": [200, 300, 400], "forward": {"rev-vdW-DF2_zero_point_change_to_the_top_eV": -0.02, "rev-vdW-DF2_prefactor_over_the_top_at_300_°C_per_s": "2.7e+12", "log10_rate_constant_per_s": {"rev-vdW-DF2": [9.9, 10.4, 10.7], "r²SCAN+rVV10": [9.5, 10.0, 10.4], "optB88-vdW": [9.5, 10.1, 10.4], "RPBE": [9.2, 9.8, 10.2], "range": [0.7, 0.6, 0.5], "range_without_RPBE": [0.4, 0.4, 0.3]}}, "backward": {"rev-vdW-DF2_zero_point_change_to_the_top_eV": 0.0, "rev-vdW-DF2_prefactor_over_the_top_at_300_°C_per_s": "1.5e+12", "log10_rate_constant_per_s": {"rev-vdW-DF2": [8.5, 9.1, 9.6], "r²SCAN+rVV10": [7.7, 8.5, 9.0], "optB88-vdW": [8.3, 8.9, 9.4], "RPBE": [8.3, 9.0, 9.4], "range": [0.8, 0.6, 0.6], "range_without_RPBE": [0.8, 0.6, 0.6]}}}, "in_rev-vdW-DF2": {"apart": {"SiClF*": "Si to 2 Si", "Cl*": "Cl to 1 Si", "SiF*": "Si to 1 Ni and 2 Si"}, "along_the_path": {"before": {"eV_against_the_top_on_the_structures_mesh": -0.24, "parting_Si2–Cl3_Å": 2.09, "bonded": "Si to 2 Si"}, "top": {"eV_against_the_top_on_the_structures_mesh": 0.0, "parting_Si2–Cl3_Å": 2.43, "bonded": "Si to 2 Si; Cl to 1 Si"}, "after": {"eV_against_the_top_on_the_structures_mesh": -0.34, "parting_Si2–Cl3_Å": 3.79, "bonded": "Si to 1 Ni and 2 Si; Cl to 1 Si"}}, "at_the_top": {"bonds_to_the_slab_Å": {"Si2–Si(s)": [2.41, 2.41], "Cl3–Si(s)": [2.38]}, "own_bonds_Å": {"F1–Si2": 1.61, "Si2–Cl3": 2.43}, "bader_charge_e": -0.38, "bader_charges_e": {"F1": -0.85, "Si2": 1.11, "Cl3": -0.64}, "work_function_eV": {"clean": 4.74, "with_it": 4.96}, "largest_move_of_a_slab_atom_Å": 0.15, "wavenumbers_cm-1": "81i 76 81 112 150 178 285 307 832", "structure_Å": "F1 0.00 0.00 3.05; Si2 0.61 0.38 1.61; Cl3 2.63 1.54 2.31; Si(s) -0.58 1.81 0.08; Si(s) 1.26 -1.36 0.08; Si(s) 3.18 1.86 0.01"}}, "run_times": ["a search for a fragment's poses with the learned potential PET-MAD (111 atoms): 711 s on 16 vCPUs (Intel Xeon).", "a search for a step's saddles with the learned potential PET-MAD (111 atoms): 1,965 s on 16 vCPUs (AMD EPYC).", "rev-vdW-DF2 search for a saddle and its ends in our DFT code, with the learned potential PET-MAD choosing the steps (111 atoms): 1,239 s on 16 vCPUs (AMD EPYC).", "rev-vdW-DF2 relaxation of a slab in our DFT code (108 atoms): 33 s on 16 vCPUs (AMD EPYC).", "rev-vdW-DF2 single point on a slab in our DFT code, with a search for lower electronic states, 3 runs (108 to 111 atoms): 26 to 305 s each on 16 vCPUs (AMD EPYC).", "r²SCAN+rVV10 single point on a slab in our DFT code, with a search for lower electronic states, 2 runs (108 to 111 atoms): 128 to 135 s each on 16 vCPUs (AMD EPYC).", "optB88-vdW single point on a slab in our DFT code, with a search for lower electronic states, 2 runs (108 to 111 atoms): 47 to 50 s each on 16 vCPUs (AMD EPYC).", "RPBE single point on a slab in our DFT code, with a search for lower electronic states, 2 runs (108 to 111 atoms): 43 to 45 s each on 16 vCPUs (AMD EPYC).", "searches for saddles and their ends with a learned potential, and not DFT (111 atoms): 16 s on one shared H100.", "rev-vdW-DF2 force constants of an adsorbate by finite differences in our DFT code (111 atoms): 282 s on 16 vCPUs (AMD EPYC)."]}